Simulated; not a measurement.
{"formula": "RbNbB2O6", "space_group": "Pmn2_1", "property": "piezoelectric response", "method": {"name": "r²SCAN, from the Berry phases and stresses of strained cells, the Born charges and the vibrations at Γ, at 0 K", "program": "dft", "known_error": "In our tests of r²SCAN on three crystals like wurtzite, d₃₃ was 2 to 20% from the measured one, and a soft crystal's coefficients, or those whose electrons' and atoms' parts largely cancel, can be much further off."}, "notes": ["The coefficients are the independent ones of one domain, in Voigt's notation, with x along a and y in the plane of a and b. e is for a held strain, and d for a free crystal. Both change sign in the inverted crystal.", "The remaining notes are on the crystal's structure and ground state.", "In a wide-gap oxide of Ti, V, Nb, Ta, Mo or W, the gap in r²SCAN is typically 0 to 15% below the measured edge of absorption, by our tests."], "caution": "Some of these results are doubtful; see the notes after them.", "structure": {"cell": {"a": 7.482, "b": 3.971, "c": 9.471}, "sites": [["Rb", "2a", 0, 0.0467, 0], ["Nb", "2a", 0, 0.3229, 0.3962], ["B", "4b", 0.1652, 0.5172, 0.6837], ["O", "2a", 0, 0.5483, 0.7515], ["O", "2a", 0, 0.8714, 0.3972], ["O", "4b", 0.1811, 0.3862, 0.5525], ["O", "4b", 0.1906, 0.368, 0.2555]], "relaxed_in": "r²SCAN", "starting_structure": "a calculated one from the Materials Cloud three-dimensional crystals database, as copied in the data set Massive Atomic Diversity"}, "values": {"largest_longitudinal_e_C_per_m2": 0.29, "largest_longitudinal_d_pC_per_N": 2.0, "largest_shear_d_pC_per_N": 5.0, "size_of_hydrostatic_d_pC_per_N": 3.2, "largest_longitudinal_g_mV_m_per_N": 20.3, "largest_thickness_coupling_k2_percent": 0.7, "largest_shear_thickness_coupling_k2_percent": 0.8, "largest_clamped_film_e31f_C_per_m2": 0.58, "largest_harvesting_figure_GPa": 3.5, "e_C_per_m2": {"e15": 0.1, "e24": -0.04, "e31": 0.57, "e32": 0.14, "e33": 0.0}, "d_pC_per_N": {"d15": 1.4, "d24": -2.8, "d31": 4.2, "d32": 0.9, "d33": -2.0}, "elastic_constants_GPa": {"C11": 142, "C12": 24.5, "C13": 23.7, "C22": 100, "C23": 27.3, "C33": 65.9, "C44": 13.9, "C55": 69.8, "C66": 9.2}}, "ground_state": {"method": "r²SCAN", "program": "dft", "energy_above_hull_meV_per_atom": 0, "magnetic_order": "none"}, "notes_on_the_results": {"notes": ["The longitudinal e is largest in size along (x, y, z) = (0.82, 0.00, 0.58), at +0.29 C/m². Of that, −0.14 comes from the electrons with the atoms held, and +0.43 from the atoms' shifts, to which the vibration at 1197 cm⁻¹ (60% B and 40% O, by kinetic energy) gives +0.33.", "A plate's most nearly longitudinal thickness vibration has a coupling k² of up to 0.7%, with the plate's normal along (x, y, z) = (0.74, 0.00, 0.67). Along it, the static permittivity with the cell held is 10.6, and the stiffness against stretching is 137 GPa. A shear thickness vibration's k² is up to 0.8%, with the normal along (x, y, z) = (0.58, 0.00, 0.82). Its motion is along (x, y, z) = (−0.59, 0.00, 0.81), with an e of 0.16 C/m² in size and a stiffness at zero field of 34.5 GPa. The static permittivity along that normal is 10.6.", "In a film that its substrate holds in the plane, the transverse coefficient e₃₁,f, which is the charge on its faces for a stretch in the plane, is up to 0.58 C/m² in size, with the film's normal along c. With that normal, e₃₁,f is +0.58 C/m² for a stretch along (x, y, z) = (1.00, 0.00, 0.00), against +0.14 for one across that. Of the +0.58, −0.22 comes from the electrons with the atoms held, and +0.80 from the atoms' shifts, to which the vibration at 1323 cm⁻¹ (77% B and 22% O, by kinetic energy) gives +0.48. The harvesting figure e₃₁,f²/ε is up to 3.5 GPa, with the normal along c, where the film's relative permittivity is 10.6.", "In size, the largest longitudinal d is 2.0 pC/N, along c. The largest voltage coefficient g of a plate with electrodes on its faces, which is d over the free crystal's permittivity, both along its normal, is 20.3 mV m/N, along c. The largest shear coefficient of any cut is 5.0 pC/N in size, with the field along (x, y, z) = (0.55, 0.00, 0.83), and the shear in a plane that contains the field. The hydrostatic coefficient, which is the polarisation that an equal pressure on all sides gives, is 3.2 pC/N in size. For a field along the polar axis, in whichever sense gives the larger result, the least of the three principal strain coefficients is −2.0 pC/N.", "The lowest vibration at Γ, at 16 cm⁻¹, is too near zero to tell whether the crystal would distort."]}, "run_times": {"this_property": ["r²SCAN DFPT Γ-point phonons, permittivity and Born charges with their ground state (20 atoms, 36 k-points, further k-points of its own for the field's response): 49 s on 16 vCPUs (AMD EPYC).", "r²SCAN single point with Berry-phase polarisation, 7 runs (20 atoms, 84 k-points): 18 to 26 s each on 4 vCPUs (AMD EPYC), summing to 2.6 min.", "Together these used 24 vCPU-minutes."]}}